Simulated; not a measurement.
{"material": "YGa₆ on β-Ga₂O₃(001)", "family": "contacts to zinc oxide and gallium oxide", "design": {"semiconductor": "beta-Ga2O3", "face": "(001)", "contact": "YGa6"}, "name": "YGa₆ on β-Ga₂O₃(001)", "semiconductor": "beta-Ga2O3", "semiconductor_face": "(001)", "contact": "YGa6", "contact_structure": "relaxed from COD 1523759", "contact_space_group": "P4/nbm", "spin": "none, so any magnetic order is left out", "terminating_element": null, "segregated_element": null, "method": "Periodic cells of alternating semiconductor and contact, each with two interfaces and its own orientation of the contact, which takes the strain. The learned potential PET-MAD chose each cell's endings and arrangement. The DFT code then relaxed all but the semiconductor's middle in r²SCAN (PAW, 480 eV). A barrier joins r²SCAN's Fermi level to the bulk's HSE06 band edges through the electrostatic potential in that middle. It and the interface energy are means of the cell's two interfaces. The interface energy is against the bulk semiconductor and the strained contact, whose strain energy is the learned potential's, at the chemical potentials given, which are in the middle of any range that is left free, and against the pure element for any added atoms. That with no reservoir has each cell at the potentials that favour it least, of those that the two crystals allow. A relaxation has settled once its forces are under 0.12 eV/Å and the next step promises under 0.03 eV, or once they are under 0.35 eV/Å and two steps have gained under 0.03 eV.", "check_against_measurements": {"summary": "This method failed its comparison with measurements on such contacts. Against published electron barriers of 28 contacts on ZnO and β-Ga₂O₃, it was 0.57 eV off (root mean square), and 0.28 eV too low on average. The difference between two contacts was 0.75 eV off, which is worse than the 0.25 eV of predicting none, as it makes barriers vary with the metal far more than measured ones do. Compounds and interface energies are unchecked. That comparison came before the search was made to favour stoichiometric faces, and a rerun of most of its cases was still worse than predicting none. The calculated gaps of ZnO and β-Ga₂O₃ are only 2.50 and 4.19 eV, against a measured 3.35 (as quoted in Allen's thesis, University of Canterbury, 2008) and 4.88 (as quoted by Mock et al., Physical Review B 96, 245205, 2017), so hole barriers are probably too low. So these values are this method's, and aren't known to be a real contact's.", "properties": {}}, "notes": ["every interface is clean and at 0 K; the search lets the outer 3 to 4 Å of each crystal mix, which for a reactive metal can take up most or all of the contact, as that may be only 11 Å thick", "the search is short and can miss the lowest arrangement, and the barriers have no image lowering or band bending", "the k-mesh is shifted to leave out the zone's centre, so states at a band's very edge aren't sampled; a negative barrier means that the Fermi level lies in the band, and its size is rough", "in choosing the cells, any more or less O than a stoichiometric face has was priced at whichever end of the semiconductor's range of chemical potentials favours it least"], "caution": "Some of these results are doubtful; see the notes after them.", "electron_barrier_eV": -0.06, "hole_barrier_eV": 4.24, "hse06_band_gap_eV": 4.19, "interface_energy_J_per_m2": -0.73, "interface_energy_with_no_reservoir_J_per_m2": 0.09, "values_are": "means over the cells", "cells_without_a_result": 0, "barrier_standard_error_eV": 0.27, "barrier_standard_error_is": "from the 0.27 eV by which such a contact's cells usually scatter", "chemical_potentials_against_the_elements_eV": {"Ga": -0.2, "O": -3.34, "Y": -1.23}, "cells": [{"contact_face": "(001)", "contact_strains_percent": [3.3, 2.5], "area_angstrom2": 74.5, "formula": "Ga112O107Y13", "electron_barrier_eV": -0.06, "hole_barrier_eV": 4.24, "interface_energy_J_per_m2": -0.73, "k_mesh": [4, 2, 1], "largest_force_eV_per_angstrom": 0.077, "relaxation_settled": true, "thickest_mixed_layer_angstrom": 1.3, "contact_atoms": 61, "contact_atoms_over_3.6_angstrom_from_the_semiconductors": 41, "structure_from_the_learned_potential": {"lattice_angstrom": [[-6.077, 0.0, 0.0], [0.0, -12.256, 0.0], [-1.71, 3.178, 41.294]], "species": ["Ga", "Ga", "Ga", "Ga", "Ga", "Ga", "Ga", "Ga", "Ga", "Ga", "Ga", "O", "O", "Y", "Y", "Y", "Y", "Ga", "O", "O", "O", "O", "O", "O", "O", "O", "O", "Ga", "Ga", "Ga", "O", "O", "Ga", "O", "Ga", "Ga", "Ga", "Ga", "O", "O", "O", "O", "O", "O", "O", "O", "Ga", "Ga", "Ga", "Ga", "O", "O", "O", "O", "Ga", "Ga", "Ga", "Ga", "O", "O", "O", "O", "O", "O", "O", "O", "Ga", "Ga", "Ga", "Ga", "O", "O", "O", "O", "Ga", "Ga", "Ga", "Ga", "O", "O", "O", "O", "O", "O", "O", "O", "Ga", "Ga", "Ga", "Ga", "O", "O", "O", "O", "Ga", "Ga", "Ga", "Ga", "O", "O", "O", "O", "O", "O", "O", "O", "Ga", "Ga", "Ga", "Ga", "O", "O", "O", "O", "Ga", "Ga", "Ga", "Ga", "O", "O", "O", "O", "O", "O", "O", "O", "Ga", "Ga", "Ga", "Ga", "O", "O", "O", "O", "Ga", "Ga", "Ga", "Ga", "O", "O", "O", "O", "O", "O", "O", "O", "Ga", "Ga", "Ga", "Ga", "O", "O", "O", "O", "Ga", "Ga", "Ga", "Ga", "O", "O", "O", "O", "O", "O", "O", "O", "Ga", "Ga", "Ga", "Ga", "O", "O", "O", "O", "Ga", "Ga", "Ga", "Ga", "O", "O", "O", "O", "O", "O", "O", "O", "Y", "Y", "Y", "Y", "Y", "O", "Ga", "Ga", "Ga", "Ga", "Ga", "Ga", "Ga", "Ga", "Ga", "Ga", "Ga", "Ga", "Ga", "Ga", "Ga", "Ga", "Ga", "Ga", "Ga", "Ga", "Ga", "Ga", "Ga", "Ga", "Y", "Y", "Y", "Y", "Ga", "Ga", "Ga", "Ga", "Ga", "Ga", "Ga", "Ga", "Ga", "Ga", "Ga", "Ga"], "cartesian_positions_angstrom": [[-1.168, -10.6, -16.269], [-3.89, -0.043, -16.311], [-2.372, -4.929, -15.421], [-5.06, -2.368, -15.556], [-2.06, -8.278, -15.483], [-2.319, -2.264, -15.62], [-5.406, -8.562, -15.541], [-0.613, -12.699, -15.036], [-3.675, -10.248, -14.762], [-0.486, -6.433, -14.452], [-4.882, -4.946, -15.497], [-6.135, -11.935, -13.426], [-3.214, -11.12, -13.181], [-1.313, -3.356, -12.873], [-3.145, -7.083, -12.717], [-4.368, -0.739, -12.637], [-1.341, -10.728, -12.269], [-0.155, -7.136, -12.169], [-2.914, -2.331, -11.975], [-5.874, -2.316, -11.919], [-4.735, -8.26, -11.861], [-1.58, -8.396, -11.767], [-2.996, -6.007, -10.849], [-0.006, -6.038, -10.692], [-1.56, -12.142, -10.673], [-4.596, -12.218, -10.646], [-1.445, -3.793, -10.177], [-2.997, -2.768, -10.177], [-5.962, -2.766, -10.135], [-4.616, -8.958, -10.139], [-0.092, -9.964, -10.085], [-3.078, -9.954, -10.04], [-1.599, -8.893, -9.922], [-4.481, -3.809, -9.894], [-4.514, -5.709, -9.591], [-1.524, -5.65, -9.56], [-3.072, -11.879, -9.517], [-0.032, -11.903, -9.504], [-4.542, -7.595, -8.88], [-3.027, -1.491, -8.836], [-0.007, -1.495, -8.811], [-1.53, -7.52, -8.789], [-3.027, -5.507, -8.179], [0.007, -5.506, -8.155], [-4.567, -11.646, -8.119], [-1.524, -11.648, -8.114], [-6.067, -7.371, -7.405], [-3.036, -7.387, -7.394], [-1.528, -1.302, -7.402], [-4.563, -1.292, -7.389], [-0.001, -9.317, -7.227], [-1.526, -3.229, -7.217], [-3.025, -9.324, -7.21], [-4.564, -3.203, -7.14], [-0.004, -4.193, -6.808], [-3.047, -4.188, -6.815], [-4.554, -10.3, -6.815], [-1.51, -10.317, -6.799], [-4.551, -7.043, -6.279], [-3.04, -0.931, -6.273], [-1.514, -7.039, -6.267], [-0.012, -0.931, -6.271], [-4.558, -10.753, -5.055], [-3.038, -4.652, -5.054], [-1.517, -10.763, -5.045], [-0.003, -4.651, -5.048], [-4.557, -7.505, -4.484], [-3.038, -1.377, -4.484], [-1.519, -7.505, -4.484], [0.0, -1.377, -4.484], [-4.557, -2.371, -4.196], [-3.038, -8.498, -4.196], [-1.519, -2.371, -4.196], [0.0, -8.498, -4.196], [-4.557, -4.28, -3.866], [-3.038, -10.408, -3.866], [-1.519, -4.28, -3.866], [0.0, -10.408, -3.866], [-4.557, -6.171, -3.178], [-3.038, -0.043, -3.178], [-1.519, -6.171, -3.178], [0.0, -0.043, -3.178], [-4.557, -10.242, -2.462], [-3.038, -4.115, -2.462], [-1.519, -10.242, -2.462], [0.0, -4.115, -2.462], [-4.557, -12.133, -1.775], [-3.038, -6.005, -1.775], [-1.519, -12.133, -1.775], [0.0, -6.005, -1.775], [-4.557, -1.787, -1.445], [-3.038, -7.915, -1.445], [-1.519, -1.787, -1.445], [0.0, -7.915, -1.445], [-4.557, -8.908, -1.156], [-3.038, -2.78, -1.156], [-1.519, -8.908, -1.156], [0.0, -2.78, -1.156], [-4.557, -5.652, -0.616], [-3.038, -11.78, -0.616], [-1.519, -5.652, -0.616], [0.0, -11.78, -0.616], [-4.557, -9.376, 0.616], [-3.038, -3.248, 0.616], [-1.519, -9.376, 0.616], [0.0, -3.248, 0.616], [-4.557, -6.119, 1.156], [-3.038, -12.247, 1.156], [-1.519, -6.119, 1.156], [0.0, -12.247, 1.156], [-4.557, -0.985, 1.445], [-3.038, -7.113, 1.445], [-1.519, -0.985, 1.445], [0.0, -7.113, 1.445], [-4.557, -2.894, 1.775], [-3.038, -9.022, 1.775], [-1.519, -2.894, 1.775], [0.0, -9.022, 1.775], [-4.557, -4.785, 2.462], [-3.038, -10.913, 2.462], [-1.519, -4.785, 2.462], [0.0, -10.913, 2.462], [-4.557, -8.857, 3.178], [-3.038, -2.729, 3.178], [-1.519, -8.857, 3.178], [0.0, -2.729, 3.178], [-4.557, -10.747, 3.866], [-3.038, -4.619, 3.866], [-1.519, -10.747, 3.866], [0.0, -4.619, 3.866], [-4.557, -0.401, 4.196], [-3.038, -6.529, 4.196], [-1.519, -0.401, 4.196], [0.0, -6.529, 4.196], [-4.557, -7.522, 4.484], [-3.038, -1.394, 4.484], [-1.519, -7.522, 4.484], [0.0, -1.394, 4.484], [-4.551, -4.249, 5.055], [-3.045, -10.394, 5.059], [-1.51, -4.249, 5.047], [-0.004, -10.402, 5.034], [-4.514, -7.973, 6.267], [-3.079, -1.84, 6.296], [-1.492, -7.973, 6.248], [-0.032, -1.828, 6.296], [-0.033, -10.884, 6.782], [-1.471, -4.734, 6.795], [-4.518, -4.711, 6.816], [-3.076, -10.853, 6.822], [-4.586, -11.845, 7.195], [-2.998, -5.699, 7.168], [-1.562, -11.85, 7.191], [-6.025, -5.707, 7.191], [-2.997, -7.637, 7.377], [-6.031, -7.659, 7.376], [-1.566, -1.495, 7.416], [-4.594, -1.49, 7.441], [0.003, -9.517, 8.018], [-1.562, -3.378, 8.118], [-2.983, -9.51, 8.135], [-4.61, -3.372, 8.161], [-1.464, -7.444, 8.753], [0.016, -1.3, 8.933], [-4.501, -7.486, 8.881], [-3.059, -1.368, 8.975], [-1.333, -9.392, 9.381], [-0.151, -3.167, 9.477], [-3.167, -3.26, 9.574], [-4.215, -9.274, 9.729], [-3.35, -5.156, 9.868], [-1.317, -11.232, 9.948], [-4.289, -11.188, 9.97], [-0.297, -5.133, 9.954], [-1.863, -6.172, 9.972], [-5.838, -12.151, 10.17], [-2.805, 0.017, 10.21], [-4.857, -6.177, 10.12], [-5.858, -9.04, 10.617], [-2.613, -8.852, 10.742], [-1.684, -3.104, 10.8], [-4.83, -3.13, 10.848], [-5.73, -0.405, 11.944], [-2.69, -0.54, 11.978], [-1.904, -6.332, 11.889], [-5.224, -6.465, 11.963], [-0.884, -8.295, 12.185], [-0.654, -4.396, 12.214], [-4.265, -1.932, 12.495], [-1.14, -0.556, 13.442], [-3.582, -6.574, 13.318], [-0.106, -2.582, 13.572], [-3.133, -9.503, 14.008], [-2.953, -3.929, 14.405], [0.339, -9.689, 14.612], [-3.496, -1.702, 15.701], [-0.946, -5.59, 15.253], [-5.608, -3.125, 15.377], [-1.512, -8.056, 15.634], [-3.215, -11.414, 15.675], [-4.147, -7.964, 15.933], [-4.471, -5.425, 15.936], [-5.853, 0.55, 16.109], [-1.904, -3.636, 16.738], [-4.224, -4.828, 18.347], [-4.102, -11.05, 18.092], [-3.868, -7.967, 18.361], [-3.363, -1.78, 18.23], [-1.716, -6.269, 17.741], [-1.479, -12.092, 17.901], [-0.102, -9.256, 17.44], [0.102, -2.703, 18.024], [-2.086, -3.669, 19.423], [-2.132, -9.696, 19.144], [-5.786, -6.571, 19.356], [-5.495, -0.52, 19.393], [-2.505, -6.524, 20.702], [-2.35, -0.51, 20.763], [-5.342, -3.483, 20.865], [-5.414, -9.71, 20.545], [-2.363, -3.546, 21.885], [-2.302, -9.708, 21.618], [-5.551, -6.546, 21.797], [-5.41, -0.474, 21.86], [-0.826, -4.964, 23.333], [-1.062, -11.302, 23.26], [-1.048, -8.085, 23.182], [-0.888, -1.965, 23.327], [-4.04, -8.255, 22.938], [-3.794, -1.892, 23.382], [-4.119, -4.811, 23.362], [-3.925, -11.097, 23.174]]}, "structure_relaxed_in_r2scan": {"lattice_angstrom": [[-6.077, 0.0, 0.0], [0.0, -12.256, 0.0], [-1.76, 3.082, 41.259]], "species": ["Ga", "Ga", "Ga", "Ga", "Ga", "Ga", "Ga", "Ga", "Ga", "Ga", "Ga", "O", "O", "Y", "Y", "Y", "Y", "Ga", "O", "O", "O", "O", "O", "O", "O", "O", "O", "Ga", "Ga", "Ga", "O", "O", "Ga", "O", "Ga", "Ga", "Ga", "Ga", "O", "O", "O", "O", "O", "O", "O", "O", "Ga", "Ga", "Ga", "Ga", "O", "O", "O", "O", "Ga", "Ga", "Ga", "Ga", "O", "O", "O", "O", "O", "O", "O", "O", "Ga", "Ga", "Ga", "Ga", "O", "O", "O", "O", "Ga", "Ga", "Ga", "Ga", "O", "O", "O", "O", "O", "O", "O", "O", "Ga", "Ga", "Ga", "Ga", "O", "O", "O", "O", "Ga", "Ga", "Ga", "Ga", "O", "O", "O", "O", "O", "O", "O", "O", "Ga", "Ga", "Ga", "Ga", "O", "O", "O", "O", "Ga", "Ga", "Ga", "Ga", "O", "O", "O", "O", "O", "O", "O", "O", "Ga", "Ga", "Ga", "Ga", "O", "O", "O", "O", "Ga", "Ga", "Ga", "Ga", "O", "O", "O", "O", "O", "O", "O", "O", "Ga", "Ga", "Ga", "Ga", "O", "O", "O", "O", "Ga", "Ga", "Ga", "Ga", "O", "O", "O", "O", "O", "O", "O", "O", "Ga", "Ga", "Ga", "Ga", "O", "O", "O", "O", "Ga", "Ga", "Ga", "Ga", "O", "O", "O", "O", "O", "O", "O", "O", "Y", "Y", "Y", "Y", "Y", "O", "Ga", "Ga", "Ga", "Ga", "Ga", "Ga", "Ga", "Ga", "Ga", "Ga", "Ga", "Ga", "Ga", "Ga", "Ga", "Ga", "Ga", "Ga", "Ga", "Ga", "Ga", "Ga", "Ga", "Ga", "Y", "Y", "Y", "Y", "Ga", "Ga", "Ga", "Ga", "Ga", "Ga", "Ga", "Ga", "Ga", "Ga", "Ga", "Ga"], "cartesian_positions_angstrom": [[-1.257, -10.691, -16.161], [-4.032, -0.045, -16.288], [-2.304, -4.84, -15.472], [-5.086, -2.408, -15.52], [-2.048, -8.289, -15.433], [-2.412, -2.185, -15.644], [-5.516, -8.698, -15.585], [-0.609, -12.776, -14.99], [-3.676, -10.187, -14.753], [-0.503, -6.378, -14.491], [-4.802, -4.995, -15.475], [-6.2, -12.039, -13.319], [-3.263, -11.091, -13.148], [-1.247, -3.143, -13.092], [-3.148, -6.987, -12.749], [-4.353, -0.746, -12.662], [-1.365, -10.695, -12.329], [-0.15, -7.09, -12.203], [-2.867, -2.326, -11.968], [-5.818, -2.342, -11.882], [-4.71, -8.196, -11.849], [-1.582, -8.356, -11.775], [-3.006, -6.02, -10.784], [-0.005, -6.069, -10.643], [-1.56, -12.091, -10.668], [-4.582, -12.212, -10.638], [-1.448, -3.79, -10.015], [-2.986, -2.78, -10.201], [-5.971, -2.792, -10.132], [-4.609, -8.923, -10.16], [-0.078, -9.935, -10.056], [-3.081, -9.919, -9.98], [-1.589, -8.865, -9.965], [-4.473, -3.807, -9.843], [-4.514, -5.706, -9.584], [-1.527, -5.653, -9.556], [-3.07, -11.862, -9.537], [-0.024, -11.89, -9.542], [-4.546, -7.598, -8.831], [-3.024, -1.488, -8.827], [-0.003, -1.488, -8.802], [-1.529, -7.537, -8.759], [-3.028, -5.515, -8.133], [0.009, -5.51, -8.113], [-4.563, -11.644, -8.103], [-1.517, -11.648, -8.097], [-6.065, -7.368, -7.411], [-3.039, -7.386, -7.401], [-1.525, -1.288, -7.424], [-4.559, -1.283, -7.418], [0.002, -9.311, -7.158], [-1.523, -3.206, -7.126], [-3.025, -9.317, -7.132], [-4.562, -3.188, -7.079], [-0.002, -4.187, -6.804], [-3.046, -4.183, -6.814], [-4.553, -10.304, -6.815], [-1.508, -10.318, -6.802], [-4.551, -7.041, -6.256], [-3.04, -0.926, -6.26], [-1.514, -7.038, -6.248], [-0.006, -0.926, -6.257], [-4.558, -10.746, -5.032], [-3.038, -4.637, -5.03], [-1.517, -10.754, -5.023], [-0.001, -4.638, -5.023], [-4.557, -7.505, -4.484], [-3.038, -1.377, -4.484], [-1.519, -7.505, -4.484], [0.0, -1.377, -4.484], [-4.557, -2.371, -4.196], [-3.038, -8.498, -4.196], [-1.519, -2.371, -4.196], [0.0, -8.498, -4.196], [-4.557, -4.28, -3.866], [-3.038, -10.408, -3.866], [-1.519, -4.28, -3.866], [0.0, -10.408, -3.866], [-4.557, -6.171, -3.178], [-3.038, -0.043, -3.178], [-1.519, -6.171, -3.178], [0.0, -0.043, -3.178], [-4.557, -10.242, -2.462], [-3.038, -4.115, -2.462], [-1.519, -10.242, -2.462], [0.0, -4.115, -2.462], [-4.557, -12.133, -1.775], [-3.038, -6.005, -1.775], [-1.519, -12.133, -1.775], [0.0, -6.005, -1.775], [-4.557, -1.787, -1.445], [-3.038, -7.915, -1.445], [-1.519, -1.787, -1.445], [0.0, -7.915, -1.445], [-4.557, -8.908, -1.156], [-3.038, -2.78, -1.156], [-1.519, -8.908, -1.156], [0.0, -2.78, -1.156], [-4.557, -5.652, -0.616], [-3.038, -11.78, -0.616], [-1.519, -5.652, -0.616], [0.0, -11.78, -0.616], [-4.557, -9.376, 0.616], [-3.038, -3.248, 0.616], [-1.519, -9.376, 0.616], [0.0, -3.248, 0.616], [-4.557, -6.119, 1.156], [-3.038, -12.247, 1.156], [-1.519, -6.119, 1.156], [0.0, -12.247, 1.156], [-4.557, -0.985, 1.445], [-3.038, -7.113, 1.445], [-1.519, -0.985, 1.445], [0.0, -7.113, 1.445], [-4.557, -2.894, 1.775], [-3.038, -9.022, 1.775], [-1.519, -2.894, 1.775], [0.0, -9.022, 1.775], [-4.557, -4.785, 2.462], [-3.038, -10.913, 2.462], [-1.519, -4.785, 2.462], [0.0, -10.913, 2.462], [-4.557, -8.857, 3.178], [-3.038, -2.729, 3.178], [-1.519, -8.857, 3.178], [0.0, -2.729, 3.178], [-4.557, -10.747, 3.866], [-3.038, -4.619, 3.866], [-1.519, -10.747, 3.866], [0.0, -4.619, 3.866], [-4.557, -0.401, 4.196], [-3.038, -6.529, 4.196], [-1.519, -0.401, 4.196], [0.0, -6.529, 4.196], [-4.557, -7.522, 4.484], [-3.038, -1.394, 4.484], [-1.519, -7.522, 4.484], [0.0, -1.394, 4.484], [-4.553, -4.262, 5.033], [-3.044, -10.407, 5.038], [-1.51, -4.263, 5.025], [-0.003, -10.413, 5.016], [-4.521, -7.976, 6.253], [-3.071, -1.85, 6.276], [-1.502, -7.97, 6.236], [-0.022, -1.835, 6.276], [-0.036, -10.889, 6.783], [-1.475, -4.731, 6.797], [-4.52, -4.708, 6.817], [-3.075, -10.852, 6.824], [-4.584, -11.856, 7.132], [-3.003, -5.707, 7.103], [-1.563, -11.867, 7.12], [-6.029, -5.713, 7.131], [-3.006, -7.638, 7.395], [-6.036, -7.661, 7.388], [-1.557, -1.507, 7.431], [-4.582, -1.502, 7.45], [-0.03, -9.515, 7.989], [-1.535, -3.383, 8.097], [-2.993, -9.507, 8.11], [-4.596, -3.378, 8.139], [-1.469, -7.425, 8.733], [0.016, -1.299, 8.889], [-4.516, -7.482, 8.848], [-3.041, -1.367, 8.929], [-1.337, -9.387, 9.396], [-0.121, -3.175, 9.49], [-3.148, -3.252, 9.615], [-4.216, -9.281, 9.746], [-3.301, -5.164, 9.832], [-1.342, -11.248, 9.877], [-4.312, -11.2, 9.906], [-0.235, -5.13, 9.946], [-1.799, -6.161, 9.998], [-5.863, -12.15, 10.16], [-2.83, 0.016, 10.202], [-4.803, -6.177, 10.134], [-5.877, -9.05, 10.585], [-2.628, -8.856, 10.705], [-1.617, -3.11, 10.765], [-4.747, -3.066, 10.794], [-5.764, -0.392, 11.911], [-2.721, -0.55, 11.942], [-1.856, -6.355, 11.872], [-5.184, -6.51, 11.938], [-0.806, -8.299, 12.247], [-0.646, -4.404, 12.28], [-4.306, -1.903, 12.541], [-1.174, -0.516, 13.437], [-3.542, -6.633, 13.333], [-0.168, -2.546, 13.545], [-3.01, -9.538, 14.092], [-2.941, -3.966, 14.342], [0.378, -9.672, 14.616], [-3.474, -1.646, 15.595], [-1.027, -5.565, 15.301], [-5.65, -2.925, 15.435], [-1.457, -8.022, 15.578], [-3.006, -11.411, 15.783], [-4.141, -7.924, 15.939], [-4.56, -5.359, 15.817], [-5.775, 0.52, 16.061], [-1.95, -3.548, 16.68], [-4.294, -4.961, 18.292], [-4.101, -11.054, 18.109], [-3.932, -8.057, 18.363], [-3.427, -1.807, 18.167], [-1.742, -6.157, 17.821], [-1.407, -12.012, 17.932], [-0.097, -9.273, 17.414], [0.002, -2.81, 18.132], [-2.194, -3.709, 19.416], [-2.1, -9.609, 19.128], [-5.821, -6.673, 19.408], [-5.48, -0.585, 19.412], [-2.581, -6.602, 20.721], [-2.393, -0.588, 20.711], [-5.315, -3.559, 20.869], [-5.461, -9.784, 20.597], [-2.317, -3.708, 21.907], [-2.333, -9.789, 21.592], [-5.623, -6.565, 21.869], [-5.419, -0.552, 21.897], [-0.557, -4.672, 23.48], [-1.1, -11.293, 23.255], [-1.152, -8.088, 23.178], [-1.033, -1.908, 23.32], [-4.081, -8.325, 22.934], [-3.751, -1.966, 23.318], [-4.064, -4.863, 23.363], [-3.948, -11.127, 23.146]]}}], "notes_on_the_results": {"notes": ["in cell 1 one or more of the contact's atoms have at least four O neighbours, as in their oxide, which the mixed layer's thickness can miss; the barrier is that of this reacted interface", "at electron barriers under 0.31 eV the Fermi level is inside r²SCAN's own conduction band, whose electrons may hold the barrier up", "a negative interface energy may mean that the two crystals gain by reacting, or may come from where a free chemical potential was put in its range. The barrier is that of the arrangements found, and another search could give a different one", "the search could add or remove atoms at the chemical potentials given, as if from a reservoir, and the interface energy includes what that gained; had the two crystals been their only source, with pure elements left over, the same cells would give 0.09 J/m², or less if those elements reacted in turn", "the valence edge is the highest level on the k-mesh, without spin–orbit coupling, so the gap and the hole barrier may be a little over this method's converged values"]}, "run_times": ["structure search with the learned potential PET-MAD (232 atoms): 1,523 s on 16 vCPUs (AMD EPYC).", "r²SCAN relaxation (232 atoms): 687 s on 16 vCPUs (Intel Xeon).", "r²SCAN single point (232 atoms): 2,477 s on 16 vCPUs (Intel Xeon)."]}